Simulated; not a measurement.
{"formula": "Hg3SeS", "space_group": "P2_1/m", "property": "orbital make-up of the electronic states", "method": {"name": "r²SCAN+rVV10, with Löwdin's projections of the states", "program": "our DFT code", "known_error": "In our tests on 61 crystals, our DFT code and VASP agreed within 0.05 eV on a centre and 1 point on a share nine times in ten, but another choice of orbitals often changes a share by 10 to 60% of itself, and typically moves a centre by 0.1 eV, or by 0.3 for an early metal's d and 0.7 for a metal's p."}, "notes": ["Our DFT code projects the states on free atoms' orbitals, made orthogonal by Löwdin's method, and our own script averages over energy, so counts and shares are approximate.", "A shell's centre is the mean energy of the middle 80% of its filled states, over all its element's atoms, and its marks are the means around their 10% and 90% points. Its count includes its share of the bonds, so a formally empty shell has one too.", "Energies are from the valence-band top, and states are counted down to −17 eV. A shell may have gaps between its marks, so its centre is a mean and needn't be a level. Weight in a distant band can pull a mark far out, and the centre too.", "The shares of the highest filled and the lowest empty state are means over any states that are degenerate with them. Those within 0.3 eV can differ, since a flatter band nearby can outweigh that state.", "These states are calculated without spin–orbit coupling, which would split Hg 5d and Se 4p.", "The remaining notes are on the crystal's structure and ground state.", "Without spin–orbit coupling, a narrow gap in r²SCAN+rVV10 of a compound of Sb, Te, Hg or Tl can be too wide as well as too narrow."], "caution": "Some of these results are doubtful; see the notes after them.", "values": {"filled_shells": {"Hg 5d": {"electrons_per_atom": 10.0, "centre_eV": -6.55, "lower_mark_eV": -7.3, "upper_mark_eV": -5.4}, "Se 4p": {"electrons_per_atom": 4.9, "centre_eV": -2.52, "lower_mark_eV": -6.2, "upper_mark_eV": -0.8}, "S 3p": {"electrons_per_atom": 5.0, "centre_eV": -2.83, "lower_mark_eV": -6.8, "upper_mark_eV": -1.0}}, "shares_within_0.3_eV_of_the_valence_band_top_percent": {"Se 4p": 48, "S 3p": 24, "Hg 5d": 11, "the rest": 17}, "shares_within_0.3_eV_of_the_conduction_band_bottom_percent": {"Se 4p": 21, "S 3p": 17, "Hg 5d": 3, "the rest": 59}, "shares_of_the_highest_filled_state_percent": {"Se 4p": 48, "S 3p": 38, "Hg 5d": 13, "the rest": 2}, "shares_of_the_lowest_empty_state_percent": {"Se 4p": 23, "S 3p": 14, "Hg 5d": 3, "the rest": 61}}, "structure": {"cell": {"a": 6.151, "b": 4.041, "c": 11.214, "beta": 98.57}, "sites": [["Hg", "2e", -0.0245, 0.25, 0.1501], ["Hg", "2e", 0.1189, 0.25, 0.5867], ["Hg", "2e", 0.4991, 0.25, 0.7893], ["Se", "2e", 0.3192, 0.25, 0.3098], ["S", "2e", 0.2424, 0.25, 0.9384]], "relaxed_in": "r²SCAN+rVV10", "starting_structure": "a calculated one from the Alexandria database"}, "ground_state": {"method": "r²SCAN+rVV10", "program": "our DFT code", "energy_above_hull_meV_per_atom": 93, "magnetic_order": "none"}, "notes_on_the_results": {"notes": ["The rest of the states lies in shells that aren't named, such as most elements' outer s, or in no orbital, as between the atoms. At the conduction-band bottom it is so large that the named shells are a poor description. Most metals' empty p shells aren't projected on, so their neighbours' counts and shares take in part of that weight.", "The remaining notes are on the crystal's structure and ground state.", "The crystal's relaxation moved far from the starting structure."]}, "run_times": {"this_property": ["Our DFT code, r²SCAN+rVV10 single point with density of states (10 atoms, 105 k-points, 630-point k-mesh for the density of states): 51 s on 16 vCPUs (Intel Xeon)."]}}